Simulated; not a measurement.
{"formula": "SrFe(PO4)F2", "space_group": "P2_1/c", "property": "altermagnetism and spin splitting", "method": {"name": "r²SCAN+U (U = 2.5 eV on Fe)", "program": "dft", "known_error": "Its classing of a given order agreed with a second analysis for all 137 antiferromagnets in our tests, so it is as sure as the calculated order and structure."}, "notes": ["The remaining notes are on the crystal's structure and ground state.", "In our tests on oxides, the gap in r²SCAN with a U missed measured ones by 0.5 eV on average, and was about as often too wide as too narrow.", "r²SCAN+U can choose the wrong magnetic order, or give one to a crystal that really has none."], "values": {"is_altermagnet": false, "largest_spin_moment_within_a_sphere_μB": 4.06, "best_other_order_less_best_altermagnet_meV_per_magnetic_atom": -1.1}, "structure": {"cell": {"a": 5.212, "b": 12.235, "c": 7.761, "beta": 117.8}, "sites": [["Sr", "4e", 0.1458, 0.2056, 0.6877], ["Fe", "2a", 0, 0, 0], ["Fe", "2d", 0.5, 0, 0.5], ["P", "4e", 0.3691, 0.6153, 0.3044], ["O", "4e", 0.2213, 0.6026, 0.4345], ["O", "4e", 0.2638, 0.7195, 0.1869], ["O", "4e", 0.2964, 0.1224, 0.0566], ["O", "4e", 0.3146, 0.5144, 0.1715], ["F", "4e", 0.1621, 0.5585, 0.7714], ["F", "4e", 0.3304, 0.1454, 0.4473]], "relaxed_in": "r²SCAN+U (U = 2.5 eV on Fe)", "starting_structure": "a measured one from the Crystallography Open Database"}, "ground_state": {"method": "r²SCAN+U", "program": "dft", "energy_above_hull_meV_per_atom": 0, "magnetic_order": "antiferromagnetic"}, "notes_on_the_results": {"notes": ["In the calculated order, spins are opposed in all of the Fe1–Fe2 pairs at 3.52 Å. An element's sites are numbered as they come in the structure. The real crystal's pattern can be another.", "It isn't an altermagnet, since a translation takes one spin's atoms to the other's, which makes the two spins' bands the same at every k-point. Of the orders that were searched, the best altermagnet lies 1.1 meV per Fe higher."]}}